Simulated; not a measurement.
{"formula": "Bi4TaO8Cl", "space_group": "P4/mmm", "property": "orbital make-up of the electronic states", "method": {"name": "r²SCAN, with Löwdin's projections of the states", "program": "our DFT code", "known_error": "In our tests on 61 crystals, our DFT code and VASP agreed within 0.05 eV on a centre and 1 point on a share nine times in ten, but another choice of orbitals often changes a share by 10 to 60% of itself, and typically moves a centre by 0.1 eV, or by 0.3 for an early metal's d and 0.7 for a metal's p."}, "notes": ["Our DFT code projects the states on free atoms' orbitals, made orthogonal by Löwdin's method, and our own script averages over energy, so counts and shares are approximate.", "A shell's centre is the mean energy of the middle 80% of its filled states, over all its element's atoms, and its marks are the means around their 10% and 90% points. Its count includes its share of the bonds, so a formally empty shell has one too.", "What a shell has below the lowest energy that is counted, as in the 2s bands of N, O and F, is left out, so its count can be short.", "Energies are from the valence-band top, and states are counted down to −12 eV, or −17 for Bi 6s. A shell may have gaps between its marks, so its centre is a mean and needn't be a level. Weight in a distant band can pull a mark far out, and the centre too.", "The shares of the highest filled and the lowest empty state are means over any states that are degenerate with them. Those within 0.3 eV can differ, since a flatter band nearby can outweigh that state.", "The rest of the states lies in shells that aren't named, such as most elements' outer s, or in no orbital, as between the atoms. Most metals' empty p shells aren't projected on, so their neighbours' counts and shares take in part of that weight.", "These states are calculated without spin–orbit coupling, which would split Bi 6p and Ta 5d.", "The remaining notes are on the crystal's structure and ground state.", "A real form can lie above another if it is made at high pressure or temperature. DFT can also misrank two forms, as r²SCAN puts rutile above anatase, and hcp Co above bcc.", "The gap in r²SCAN is typically 20 to 30% too narrow, by our tests.", "With spin–orbit coupling a gap in r²SCAN is usually too narrow, so it needn't be nearer the real one than the gap without."], "structure": {"cell": {"a": 3.876, "c": 14.092}, "sites": [["Bi", "2g", 0, 0, 0.3587], ["Bi", "2h", 0.5, 0.5, 0.1819], ["Ta", "1a", 0, 0, 0], ["O", "2f", 0, 0.5, 0], ["O", "2g", 0, 0, 0.1417], ["O", "4i", 0, 0.5, 0.2827], ["Cl", "1d", 0.5, 0.5, 0.5]], "relaxed_in": "r²SCAN", "starting_structure": "a calculated one from the Materials Project"}, "values": {"filled_shells": {"Bi 6s": {"electrons_per_atom": 1.8, "centre_eV": -9.01, "lower_mark_eV": -10.6, "upper_mark_eV": -2.1}, "Bi 6p": {"electrons_per_atom": 1.3, "centre_eV": -3.97, "lower_mark_eV": -5.6, "upper_mark_eV": -1.6}, "Ta 5d": {"electrons_per_atom": 2.3, "centre_eV": -3.79, "lower_mark_eV": -5.6, "upper_mark_eV": -2.0}, "O 2p": {"electrons_per_atom": 5.0, "centre_eV": -2.74, "lower_mark_eV": -5.8, "upper_mark_eV": -0.7}, "Cl 3p": {"electrons_per_atom": 5.6, "centre_eV": -2.67, "lower_mark_eV": -4.2, "upper_mark_eV": -1.8}}, "shares_within_0.3_eV_of_the_valence_band_top_percent": {"O 2p": 95, "Bi 6s": 2, "Bi 6p": 2, "the rest": 1}, "shares_within_0.3_eV_of_the_conduction_band_bottom_percent": {"Bi 6p": 66, "O 2p": 10, "Bi 6s": 7, "Cl 3p": 1, "Ta 5d": 1, "the rest": 15}, "shares_of_the_highest_filled_state_percent": {"O 2p": 100}, "shares_of_the_lowest_empty_state_percent": {"Bi 6p": 70, "Bi 6s": 8, "O 2p": 5, "Ta 5d": 1, "the rest": 16}}, "ground_state": {"method": "r²SCAN", "program": "our DFT code", "energy_above_hull_meV_per_atom": 68, "magnetic_order": "none"}, "notes_on_the_results": {"notes": ["The remaining notes are on the crystal's structure and ground state.", "The crystal lies 68 meV per atom above another structure of this formula, one from the Materials Project in space group Pbcn."]}, "run_times": {"this_property": ["Our DFT code, r²SCAN single point with density of states (14 atoms, 147 k-points, 784-point k-mesh for the density of states): 13 s on 16 vCPUs (AMD EPYC)."]}}